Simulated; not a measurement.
{"subject": "Segregation of P in place of Si to the (103)[010] symmetric tilt boundary of WSi2 (C11b)", "series": ["Guests in place of Si at the (103)[010] symmetric tilt boundary of WSi2 (C11b), in which the guest changes", "P in place of Si at the grain boundaries of WSi2 (C11b), in which the boundary changes"], "method": "Plane-wave PAW r²SCAN, at a cutoff of 330 eV, with no spin–orbit coupling, zero-point energy or entropy. The periodic cell has 210 sites and one guest for every 1.00 nm² of the boundary, 10.1 Å from its images. Its size is fixed, and its second boundary, whose atoms are held, is 14.2 Å away. The learned potential PET-MAD proposed forms at the boundary from 36 starts. r²SCAN relaxed 4 of those forms, mostly the likeliest to be lowest. The perfect crystal, in a cell of 81 sites, was searched likewise. Throughout, the perfect crystal included, the guest replaces one Si atom. It may prefer another sort of site, which isn't compared here. A guest beside a vacancy wasn't tried, and a large one may lie lower there. Relaxations ran to 0.015 eV/Å, looser than the program's default, on 4 k-points with a Gaussian smearing of 0.25 eV. Each energy is a single point on 19 k-points, at a smearing of 0.15 eV, with a search for lower electronic states, extrapolated to no smearing. In those the program solves a few k-points and interpolates to the rest, which isn't its default, and the search's trials take a coarser mesh. The other cells' meshes are about as dense. The other methods are such single points on r²SCAN's lowest structures, scaled to their own volume of WSi2: PBEsol (330 eV, lengths × 0.9988) and RPBE (330 eV, lengths × 1.011). Neighbours are an element's atoms up to 1.25 times as far as its nearest. A segregation energy is a form's energy less that of the guest's lowest form in the perfect crystal, so a negative one means that the boundary binds it. The perfect crystal's lowest form was also relaxed in r²SCAN in a cell of 432 sites. That changes its lowest energy by -0.05 eV in r²SCAN, -0.03 eV in PBEsol and -0.03 eV in RPBE, and the segregation energies count from there. Whether the guest would dissolve or precipitate isn't tested.", "known_errors": "In our tests on 6 cases in conducting compounds, twice the area moved the lowest segregation energy by 0.03 eV on average (3% of the mean size, and at most 0.05 eV), and the change in the work of separation by 0.02 eV on average (2% of the mean size, and at most 0.03 eV). Harder searches on other potentials found a form over 0.05 eV lower, in the bulk or at the boundary, in 1 of 20 random cases, and on the faces in 1 of 20. The wider cells were of NiAl, RuAl and TiN, the searches were in those, ZrN and TaN, and neither had a silicide or an antisite. In MoSi2 and WSi2 a defect's energy can converge slowly with the cell's size. So a weak binding's sign may differ at a lower coverage. ", "lab_check": "Too few measurements could be compared to pass or fail our segregation energies in conducting compounds. Against the only one, a loosely measured free energy in NiAl, r²SCAN bound the guest too strongly, by 438% of the measured size.", "clean_boundary": {"method": "r²SCAN", "crystal": "C11b", "disorientation_deg": 78.16, "energy_J_m2": 0.89, "excess_volume_A": 0.03, "work_of_separation_J_m2": 4.23, "roomiest_hole_radius_A": 1.75, "roomiest_hole_radius_in_the_bulk_A": 1.74, "repeat_in_coincidence_cells": 1, "found_by": "A search of 1,704 trials on interatomic potentials, ranked by the learned PET-MAD, varied the grains' slide, the boundary's number of atoms and its repeat, at the crystal's composition. r²SCAN relaxed the lowest candidates, and this is the lowest of those that ended soundly, or the simplest that ties with it."}, "in_the_perfect_crystal": [{"form": "in place of Si", "r²SCAN": {"site_without_the_guest": {"neighbours": "9 Si at a mean 2.88 Å and 5 W at a mean 2.61 Å", "Voronoi_volume_A3": 13.4}, "guest_to_neighbours_A": {"W": [2.56, 2.56, 2.56, 2.56, 2.62], "Si": [2.59, 2.67, 2.67, 2.67, 2.67, 3.22, 3.22, 3.22, 3.22]}, "guest_Voronoi_volume_A3": 13.4, "largest_move_of_the_host_A": 0.05, "guest_Bader_charge_e": -0.78}}], "at_the_boundary": [{"form": "in place of Si, on the plane", "such_places_per_nm2": 5.02, "r²SCAN": {"site_without_the_guest": {"neighbours": "4 W at a mean 2.62 Å and 10 Si at a mean 2.86 Å", "Voronoi_volume_A3": 13.6}, "guest_to_neighbours_A": {"W": [2.57, 2.57, 2.62, 2.62], "Si": [2.66, 2.66, 2.66, 2.66, 2.68, 2.68, 3.21, 3.21, 3.21, 3.21]}, "guest_Voronoi_volume_A3": 13.7, "largest_move_of_the_host_A": 0.04, "guest_Bader_charge_e": -0.8, "segregation_energy_eV": -0.13}}, {"form": "in place of Si, 2.0 Å from the plane", "such_places_per_nm2": 10.05, "r²SCAN": {"site_without_the_guest": {"neighbours": "9 Si at a mean 2.89 Å and 5 W at a mean 2.62 Å", "Voronoi_volume_A3": 13.5}, "guest_to_neighbours_A": {"W": [2.56, 2.56, 2.57, 2.57, 2.63], "Si": [2.6, 2.66, 2.66, 2.67, 2.67, 3.21, 3.22, 3.22, 3.24]}, "guest_Voronoi_volume_A3": 13.4, "largest_move_of_the_host_A": 0.06, "guest_Bader_charge_e": -0.76, "segregation_energy_eV": -0.03}}, {"form": "in place of Si, 2.0 Å from the plane", "such_places_per_nm2": 10.05, "r²SCAN": {"site_without_the_guest": {"neighbours": "9 Si at a mean 2.88 Å and 5 W at a mean 2.61 Å", "Voronoi_volume_A3": 13.5}, "guest_to_neighbours_A": {"W": [2.56, 2.56, 2.58, 2.58, 2.62], "Si": [2.61, 2.67, 2.67, 2.67, 2.67, 3.22, 3.22, 3.22, 3.22]}, "guest_Voronoi_volume_A3": 13.5, "largest_move_of_the_host_A": 0.07, "guest_Bader_charge_e": -0.77, "segregation_energy_eV": 0.0}}, {"form": "in place of Si, on the plane", "such_places_per_nm2": 5.02, "r²SCAN": {"site_without_the_guest": {"neighbours": "6 Si at a mean 2.82 Å and 6 W at a mean 2.62 Å", "Voronoi_volume_A3": 13.5}, "guest_to_neighbours_A": {"W": [2.51, 2.51, 2.67, 2.67, 2.67, 2.67], "Si": [2.6, 2.6, 2.67, 2.67, 3.22, 3.22, 3.25, 3.25]}, "guest_Voronoi_volume_A3": 13.6, "largest_move_of_the_host_A": 0.07, "guest_Bader_charge_e": -0.79, "segregation_energy_eV": 0.01}}], "lowest_form": {"segregation_energy_eV": {"r²SCAN": -0.13, "PBEsol": -0.13, "RPBE": -0.17}, "agreement": "The methods agree on the sign. In r²SCAN, PBEsol and RPBE the boundary binds the guest. They span 0.04 eV, or 24% of the largest."}, "cohesion": {"method": "The cell is parted at the weakest cut that was found for the clean boundary (others may be as weak) by 13 Å of vacuum, with a dipole correction, and relaxed. The change in the work of separation is the guest's energy on the faces less that in its lowest form at the boundary (Rice and Wang's measure), so a positive one strengthens it and a negative one embrittles it. This is ideal brittle parting, with no plasticity, and it matters only as far as the guest gathers there. r²SCAN relaxed 3 of the potential's forms on the faces.", "lab_check": "Too few measurements could be compared to pass or fail our changes to cohesion in conducting compounds. r²SCAN had the right sign for 0 of 2 guests that mechanical tests find to strengthen NiAl's boundaries, or for 2 of 2 with the guest left where the cut finds it. No other compound was checked.", "with_the_guest_in_its_lowest_form_on_or_just_under_either_face": {"form": "in place of Si, in the outermost plane of a face that ends in Si and W", "r²SCAN": {"site_without_the_guest": {"neighbours": "4 W at a mean 2.62 Å and 5 Si at a mean 2.90 Å"}, "guest_to_neighbours_A": {"W": [2.48, 2.48, 2.65, 2.65], "Si": [2.59, 2.86, 2.86, 3.22, 3.23]}, "largest_move_of_the_host_A": 0.05, "guest_Bader_charge_e": -0.74, "change_in_work_function_eV": -0.03, "segregation_energy_eV": -1.06}, "change_in_work_of_separation_eV_per_guest": {"r²SCAN": -0.93, "PBEsol": -0.82, "RPBE": -0.86}, "at_this_coverage": {"r²SCAN": {"J_m2": -0.15, "percent_of_the_clean_work": -3.5}}, "agreement": "The methods agree on the sign. In r²SCAN, PBEsol and RPBE it lowers the work of separation of the boundary. They span 0.11 eV, or 12% of the largest."}, "with_the_guest_left_where_that_cut_finds_it": {"form": "in place of Si, in the outermost plane of a face that ends in Si and W", "r²SCAN": {"site_without_the_guest": {"neighbours": "3 W at a mean 2.55 Å and 5 Si at a mean 2.74 Å"}, "guest_to_neighbours_A": {"W": [2.42, 2.42, 2.6], "Si": [2.55, 2.56, 2.9, 2.91, 3.03]}, "largest_move_of_the_host_A": 0.11, "guest_Bader_charge_e": -0.7, "change_in_work_function_eV": 0.0, "segregation_energy_eV": -0.89}, "change_in_work_of_separation_eV_per_guest": {"r²SCAN": -0.75, "PBEsol": -0.65, "RPBE": -0.68}, "at_this_coverage": {"r²SCAN": {"J_m2": -0.12, "percent_of_the_clean_work": -2.9}}, "agreement": "The methods agree on the sign. In r²SCAN, PBEsol and RPBE it lowers the work of this parting, which isn't the easiest. They span 0.10 eV, or 13% of the largest."}}, "structure": {"about": "The lowest form at the boundary, relaxed in r²SCAN, in Å, from the guest outwards. The boundary is normal to z.", "cell": [[8.029, -6.199, 0.0], [8.029, 6.199, 0.0], [0.0, 0.0, 28.349]], "atoms": "P 0.00 0.00 0.00; W 1.59 2.02 0.00; W -1.59 2.02 0.00; W 0.00 -1.64 -2.04; W 0.00 -1.64 2.04; Si 1.63 0.41 -2.06; Si 1.63 0.41 2.06; Si -1.63 0.41 2.06; Si -1.63 0.41 -2.06; Si 1.63 -2.13 0.00; Si -1.63 -2.13 0.00; Si 3.21 0.00 0.00; Si -3.21 0.00 0.00; Si 0.00 2.48 -2.04; Si 0.00 2.48 2.04; Si 0.00 4.07 0.00; W 0.00 -4.13 0.00; W 0.00 0.83 4.05; W 0.00 0.83 -4.05; W -3.21 -1.66 2.05; W 3.21 -1.66 -2.05; W 3.21 -1.66 2.05; W -3.21 -1.66 -2.05; Si 1.60 -3.71 -2.03; Si -1.60 -3.71 2.03; Si 1.60 -3.71 2.03; Si -1.60 -3.71 -2.03; Si -1.60 -1.23 4.05; Si 1.60 -1.23 4.05; Si 1.60 -1.23 -4.05; Si -1.60 -1.23 -4.05; Si 3.21 2.48 -2.03; Si -3.21 2.48 2.03; Si 3.21 2.48 2.03; Si -3.21 2.48 -2.03; W 4.81 2.05 0.00; W -4.81 2.05 0.00; W -1.61 4.54 2.04; W 1.61 4.54 -2.05; W 1.61 4.54 2.05; W -1.61 4.54 -2.05; Si 0.00 -3.31 -4.06; Si 0.00 -3.31 4.06; Si 1.61 2.89 4.07; Si -1.61 2.89 4.07; Si 1.61 2.89 -4.07; Si -1.61 2.89 -4.07; W -3.21 0.83 4.06; W 3.21 0.83 -4.06; W 3.21 0.83 4.06; W -3.21 0.83 -4.06; Si 4.82 0.40 -2.03; Si 4.82 0.40 2.03; Si -4.82 0.40 2.03; Si -4.82 0.40 -2.03; Si 4.82 -2.12 0.00; Si -4.82 -2.12 0.00; Si 0.00 -0.82 6.09; Si 0.00 -5.80 -2.03; Si 0.00 -0.82 -6.09; Si 0.00 -5.80 2.03; Si 3.21 -3.31 -4.07; Si 3.21 -3.31 4.07; Si -3.21 -3.31 4.07; Si -3.21 -3.31 -4.07; Si -1.61 1.26 6.07; Si 1.61 1.26 6.07; Si 1.61 1.26 -6.07; Si -1.61 1.26 -6.07; Si 0.00 4.97 4.05; Si 0.00 4.97 -4.05; Si 4.82 -1.23 -4.05; Si -4.82 -1.23 4.05; Si 4.82 -1.23 4.05; Si -4.82 -1.23 -4.05; Si 6.42 0.00 0.00; Si -6.42 0.00 0.00; W -1.61 -2.88 6.08; W 1.61 -2.88 -6.08; W 1.61 -2.88 6.08; W -1.61 -2.88 -6.08; W 0.00 3.32 6.08; W 0.00 3.32 -6.08; Si -3.21 -0.82 6.09; Si 3.21 -0.82 -6.09; Si 3.21 -0.82 6.09; Si -3.21 -0.82 -6.09; W -3.21 3.32 6.08; W 3.21 3.32 -6.08; W 3.21 3.32 6.08; W -3.21 3.32 -6.08; W 6.42 0.83 -4.05; W -6.42 0.83 4.05; W 6.42 0.83 4.05; W -6.42 0.83 -4.05; Si 0.00 -4.94 6.07; Si 0.00 -4.94 -6.07; Si -4.82 1.26 6.07; Si 4.82 1.26 -6.07; Si 4.82 1.26 6.07; Si -4.82 1.26 -6.07; W -1.61 -0.39 8.10; W 1.61 -0.39 8.10; W 1.61 -0.39 -8.10; W -1.61 -0.39 -8.10; Si 0.00 1.68 8.11; Si 0.00 1.68 -8.11; Si 0.00 -2.44 8.09; Si 0.00 -2.45 -8.09; Si -3.21 1.68 8.11; Si 3.21 1.68 8.11; Si 3.21 1.68 -8.11; Si -3.21 1.68 -8.11; Si 6.42 -0.82 -6.09; Si -6.42 -0.82 6.09; Si 6.42 -0.82 6.09; Si -6.42 -0.82 -6.09; Si -3.21 -2.44 8.09; Si 3.21 -2.44 8.09; Si 3.21 -2.44 -8.09; Si -3.21 -2.44 -8.09; Si -1.61 3.76 8.09; Si 1.61 3.76 8.09; Si 1.61 3.75 -8.09; Si -1.61 3.75 -8.09; Si -1.61 -4.52 8.11; Si 1.61 -4.52 8.11; Si 1.60 -4.52 -8.11; Si -1.61 -4.52 -8.11; W -4.82 -0.39 8.10; W 4.82 -0.39 8.10; W 4.82 -0.39 -8.10; W -4.82 -0.39 -8.10; W 0.00 5.81 8.10; W 0.00 5.81 -8.10; Si 0.00 0.05 10.11; Si 0.00 0.05 -10.11; Si -1.61 -2.03 10.13; Si 1.61 -2.03 10.13; Si 1.61 -2.03 -10.13; Si -1.61 -2.03 -10.13; W -1.61 2.11 10.12; W 1.61 2.11 10.12; W 1.61 2.11 -10.12; W -1.61 2.11 -10.12; Si -3.21 0.05 10.11; Si 3.21 0.05 10.11; Si 3.21 0.05 -10.11; Si -3.21 0.05 -10.11; W 0.00 -4.09 10.12; W 0.00 -4.09 -10.12; Si 0.00 4.16 10.13; Si 0.00 4.16 -10.13; Si -4.82 -2.03 10.13; Si 4.82 -2.03 10.13; Si 4.82 -2.03 -10.13; Si -4.82 -2.03 -10.13; W -4.82 2.11 10.12; W 4.82 2.11 10.12; W 4.82 2.11 -10.12; W -4.82 2.11 -10.12; Si -6.42 0.05 10.11; Si 6.42 0.05 10.11; Si -6.42 0.05 -10.11; Si 6.42 0.05 -10.11; W 0.00 -1.61 12.13; W 0.00 -1.61 -12.13; Si 1.61 0.45 12.15; Si -1.61 0.45 12.15; Si 1.61 0.45 -12.15; Si -1.61 0.45 -12.15; Si 0.00 2.54 12.15; Si 0.00 2.54 -12.15; W -3.21 -1.61 12.13; W 3.21 -1.61 12.13; W 3.21 -1.61 -12.13; W -3.21 -1.61 -12.13; Si -1.61 -3.66 12.15; Si 1.61 -3.66 12.15; Si 1.61 -3.66 -12.15; Si -1.61 -3.66 -12.15; Si -3.21 2.54 12.15; Si 3.21 2.54 12.15; Si 3.21 2.54 -12.15; Si -3.21 2.54 -12.15; W -1.61 4.59 12.13; W 1.61 4.59 -12.13; W 1.61 4.59 12.13; W -1.61 4.59 -12.13; Si -4.82 0.45 12.15; Si 4.82 0.45 12.15; Si -4.82 0.45 -12.15; Si 4.82 0.45 -12.15; Si 0.00 -5.75 12.15; Si 0.00 -5.75 -12.15; W 0.00 0.88 14.17; Si -1.61 -1.14 14.17; Si 1.61 -1.14 14.17; Si 0.00 -3.27 14.17; W 3.21 0.88 14.17; W -3.21 0.88 14.17; Si -1.61 2.93 14.17; Si 1.61 2.93 14.17; Si 3.21 -3.27 14.17; Si -3.21 -3.27 14.17; Si 4.82 -1.14 14.17; Si -4.82 -1.14 14.17; Si 0.00 5.06 14.17; W -6.42 0.88 14.17; W 6.42 0.88 14.17"}, "run_times": ["relaxations with the learned potential PET-MAD, which propose the guest's sites, 3 runs (81 to 210 atoms): 62 to 306 s each on 16 vCPUs (AMD EPYC, Intel Xeon).", "r²SCAN relaxation, 14 runs (81 to 210 atoms): 34 to 860 s each on 8 vCPUs (AMD EPYC, Intel Xeon).", "r²SCAN single point, with a search for lower electronic states, in the DFT code, 4 runs (81 atoms): 182 to 340 s each on 8 vCPUs (AMD EPYC, Intel Xeon).", "PBEsol stresses of the perfect crystal, for its lattice, in the DFT code (3 atoms): 22 s on 16 vCPUs (AMD EPYC).", "PBEsol single point, with a search for lower electronic states, in the DFT code, 4 runs (81 atoms): 87 to 164 s each on 8 vCPUs (AMD EPYC, Intel Xeon).", "RPBE stresses of the perfect crystal, for its lattice, in the DFT code (3 atoms): 25 s on 16 vCPUs (AMD EPYC).", "RPBE single point, with a search for lower electronic states, in the DFT code, 4 runs (81 atoms): 106 to 165 s each on 8 vCPUs (AMD EPYC, Intel Xeon).", "r²SCAN single point, with a search for lower electronic states, in the DFT code, 7 runs (210 atoms): 426 to 3,284 s each on 16 vCPUs (AMD EPYC, Intel Xeon).", "PBEsol single point, with a search for lower electronic states, in the DFT code (210 atoms): 494 s on 16 vCPUs (Intel Xeon).", "PBEsol single point, with a search for lower electronic states, in the DFT code, 2 runs (210 atoms): 21 to 28 s each on one H200.", "RPBE single point, with a search for lower electronic states, in the DFT code (210 atoms): 437 s on 16 vCPUs (AMD EPYC).", "RPBE single point, with a search for lower electronic states, in the DFT code, 2 runs (210 atoms): 19 to 38 s each on one H200.", "r²SCAN single point, with a search for lower electronic states, in the DFT code (210 atoms): 44 s on one H200.", "PBEsol single point, with a search for lower electronic states, in the DFT code, 4 runs (210 to 432 atoms): 24 to 29 s each on one H100.", "RPBE single point, with a search for lower electronic states, in the DFT code, 4 runs (210 to 432 atoms): 26 to 31 s each on one H100.", "r²SCAN relaxation (432 atoms): 13 s on one H100.", "r²SCAN single point, with a search for lower electronic states, in the DFT code, 2 runs (432 atoms): 42 to 51 s each on one H100."]}